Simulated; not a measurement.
{"property": "core-level binding energies and their shifts (XPS)", "surface": "Ir(111), with a quarter layer of O in fcc hollows (2×2)", "species": "Mo(CO)6 (hexacarbonylmolybdenum), adsorbed whole. 1 of its C is bonded to 1 Ir of the surface; 1 of its O is bonded to 1 Ir of the surface. Within the slab 2 Ir–O bonds opened and 2 Ir–O bonds formed.", "structure_from": "r²SCAN+rVV10 in our DFT code relaxed it, after a search with a learned potential. It's the lowest structure found in which the adsorbate stays whole, but the search also met a lower product of a reaction. In that functional it lies at -1.14 eV from the clean slab and the free adsorbate.", "series": ["Core levels after adsorption of the metal carbonyls on Ir(111), with a quarter layer of O in fcc hollows (2×2), changing the metal", "Core levels after adsorption of compounds of Mo on Ir(111), with a quarter layer of O in fcc hollows (2×2), changing the ligands", "Core levels after adsorption of Mo(CO)6 on metals with adsorbed O, changing the metal, with its usual cover of O"], "slab": "The slab was cut from the bulk crystal, with 4 atomic layers. The lowest 2 are held at the bulk's places. Here its cell has 64 Ir, 10 O, Mo and 6 C in all, on 1.02 nm², which makes 0.98 of the added species per nm².", "definition": "A binding energy is the energy that takes one electron out of that atom's core shell, with the other electrons relaxed and the nuclei held, as in the main line of an X-ray photoelectron spectrum (XPS). It counts from the Fermi level. For a shift from a gas, the clean face's work function is added. A shift is this line less the other, so that a positive one is a higher binding energy. Its initial-state part is the change in the depth of the shell's Kohn–Sham level without a hole, and its final-state part is the rest, which is negative where the hole is better screened. Satellites, multiplets and vibrations are left out.", "method": "Plane-wave PAW DFT in VASP 6.6.1, in r²SCAN, RPBE and PBEsol, all on that one structure, with a cutoff of 450 eV, real-space projectors, Gaussian smearing of 0.15 eV, a shifted 3×3 mesh, and the Coulomb kernel cut off across the vacuum. The PAW files are Ir, O, Mo_sv and C. Each energy is the difference of two self-consistent total energies, with and without the hole (ΔSCF). The hole is spherical and has no spin, and the rest of the core is frozen. The runs have no spin. The electron goes to the Fermi level. Our own classical correction, for a charge and its mirror image with the calculated dipole, takes out the repulsion of the hole's periodic images. Charges are Bader's, from critic2, and count the hole's own. They're only a rough guide to a shift, since a hole makes its atom's basin swell, and the border between two atoms of one element moves easily. So a species' gain of Bader electrons overstates what the hole draws from the slab, most of all where its atom is bonded to the surface. A bond here is a distance within about 0.4 Å of the sum of two covalent radii.", "scale": "The calculation gives only differences, so each functional is made to match one measured line of each element, which no shift depends on: Mo 3d5/2 at 227.9 eV from the Fermi level in molybdenum (as given by the X-Ray Data Booklet); O 1s at 539.9 eV in H2O gas (as given by Ozaki et al., 2016); C 1s at 290.84 eV in CH4 gas (as given by Wang and Chong, 2025); Ir 4f7/2 at 60.8 eV from the Fermi level in iridium (as given by the X-Ray Data Booklet).", "known_errors": "Our lab check was on faces of metals, clean and with atoms or small molecules. r²SCAN missed 19 measured shifts of the substrate's own top atoms by 0.07 eV on average, or 20% of their mean size (RPBE by 0.06 eV and PBEsol by 0.06 eV), and by 0.1 at most, and had the right sign in 15 of the 15 of 0.2 eV or more. It missed 34 binding energies by 0.20 eV on average, or 0.05% (RPBE by 0.26 eV and PBEsol by 0.27 eV), and by 0.7 at most. In a change of those from one species or surface to another it missed by 0.29 eV, or 23% of the changes' mean size. That met our own marks. It had no case like this one, with such a species on this sort of substrate, so these values' errors may be larger. A transition metal's own line in a compound is less sure: r²SCAN missed 6 measured shifts of Ti, Cr, Fe and Co between gases by 0.45 eV on average, or 18% (HSE06 by 0.30 eV). The scale of Mo is set in a metallic crystal, and carries over to other materials less well. On such scales r²SCAN's binding energies of gases were off from measurements by -0.1 to +0.1 eV for Sn, -1.2 to -0.3 eV for Ti, -1.1 to -0.3 eV for Cr, +0.3 to +0.4 eV for Fe and +0.2 to +0.9 eV for Co (at most 0.3%), and no other element was tested. A distance between such a line and another element's has that error too, and shifts between like compounds should be surer. On the molecules by which we chose the PAW files, r²SCAN's shifts differed on average from those of all-electron PySCF, whose whole core relaxes, by 0.17 eV for Mo (3%; 4 molecules; 0.04 eV in the final-state part alone), 0.03 eV for O (2%; 8 molecules; 0.05 eV in the final-state part alone) and 0.05 eV for C (1%; 10 molecules; 0.03 eV in the final-state part alone). No all-electron calculation has tested the frozen core of Ir. In tests on Al, Cu or Ru, a line moved by 0.02 eV on average and 0.07 at most with the holes twice as far apart, at the same coverage (6 holes, in PBEsol); by 0.01 eV on average and 0.02 at most with a finer k-mesh (6 holes, in PBEsol); by 0.04 eV on average and 0.14 at most with a cutoff of 600 eV and exact projectors (6 holes, in r²SCAN). At the top of a tall species the holes' distance moved one by 0.11 eV. No thicker slab of a metal was tested. No shift of a surface species from a free molecule was checked against measurements, and such a one also has the error of the face's vacuum level. The lines are for this coverage, and include the field of the species in the other cells. In three PBEsol tests outside metals, a quarter of the coverage moved a line by 0.14 to 0.37 eV, or 14 to 27% of the species' change to the vacuum level. A line also depends on its structure: bonds 0.02 Å shorter moved one molecule's Hf 4f by 0.22 eV.", "substrate": {"about": "Its own lines are of a hole in a supercell of 64 atoms of the bulk crystal, at the slab's calculated lattice. The scales' crystals have lattices of their own, so even a pure metal's line can differ a little from the one that sets its scale.", "binding_energy_eV": {"Ir 4f7/2": {"r²SCAN": 60.81, "RPBE": 60.81, "PBEsol": 60.81}}, "clean_face's_work_function_eV": {"r²SCAN": 5.71, "RPBE": 5.47, "PBEsol": 5.73}, "work_function_with_the_species_in_r²SCAN_eV": 5.32}, "lines": [{"line": "Mo 3d5/2", "atom": "Mo1", "which_is": "Mo in Mo(CO)6, bonded to 6 C", "atoms_like_it_with_itself": 1, "bond_lengths_ang": {"C": [2.0, 2.03, 2.06, 2.09, 2.11, 2.22]}, "height_over_the_clean_face's_outermost_heavy_atom_ang": 1.9, "binding_energy_eV": {"r²SCAN": 228.29, "RPBE": 228.3, "PBEsol": 228.23}, "shifts": [{"from": "free Mo(CO)6's Mo bonded to 6 C", "eV": {"r²SCAN": -0.85, "RPBE": -0.94, "PBEsol": -0.82}, "initial-state_part_in_r²SCAN_eV": 1.28, "final-state_part_in_r²SCAN_eV": -2.13}], "in_r²SCAN": {"bader_charge_without_and_with_the_hole_e": [1.42, 1.11], "species'_gain_of_bader_electrons_with_the_hole": 0.77, "correction_for_the_hole's_images_already_included_eV": -0.04}}, {"line": "O 1s", "atom": "O2", "which_is": "O in Mo(CO)6, bonded to C, and to Ir of the surface", "atoms_like_it_with_itself": 1, "bond_lengths_ang": {"C": [1.22], "surface Ir": [2.3]}, "height_over_the_clean_face's_outermost_heavy_atom_ang": 1.0, "binding_energy_eV": {"r²SCAN": 531.29, "RPBE": 531.28, "PBEsol": 531.41}, "shifts": [{"from": "free Mo(CO)6's O bonded to C", "eV": {"r²SCAN": -2.79, "RPBE": -2.82, "PBEsol": -2.66}, "initial-state_part_in_r²SCAN_eV": 0.02, "final-state_part_in_r²SCAN_eV": -2.81}], "in_r²SCAN": {"bader_charge_without_and_with_the_hole_e": [-1.13, -0.75], "species'_gain_of_bader_electrons_with_the_hole": 0.8, "correction_for_the_hole's_images_already_included_eV": 0.0}}, {"line": "C 1s", "atom": "C3", "which_is": "C in Mo(CO)6, bonded to O and Mo, and to Ir of the surface", "atoms_like_it_with_itself": 1, "bond_lengths_ang": {"O": [1.22], "Mo": [2.22], "surface Ir": [1.92]}, "height_over_the_clean_face's_outermost_heavy_atom_ang": 0.7, "binding_energy_eV": {"r²SCAN": 285.69, "RPBE": 285.6, "PBEsol": 285.8}, "shifts": [{"from": "free Mo(CO)6's C bonded to O and Mo", "eV": {"r²SCAN": -2.0, "RPBE": -1.99, "PBEsol": -1.86}, "initial-state_part_in_r²SCAN_eV": 1.06, "final-state_part_in_r²SCAN_eV": -3.06}], "in_r²SCAN": {"bader_charge_without_and_with_the_hole_e": [0.67, -0.05], "species'_gain_of_bader_electrons_with_the_hole": 1.07, "correction_for_the_hole's_images_already_included_eV": 0.0}}, {"line": "O 1s", "atom": "O4", "which_is": "O in Mo(CO)6, bonded to C", "atoms_like_it_with_itself": 5, "bond_lengths_ang": {"C": [1.14]}, "height_over_the_clean_face's_outermost_heavy_atom_ang": 3.6, "binding_energy_eV": {"r²SCAN": 532.8, "RPBE": 532.73, "PBEsol": 532.79}, "shifts": [{"from": "free Mo(CO)6's O bonded to C", "eV": {"r²SCAN": -1.28, "RPBE": -1.36, "PBEsol": -1.27}, "initial-state_part_in_r²SCAN_eV": 0.65, "final-state_part_in_r²SCAN_eV": -1.93}], "in_r²SCAN": {"bader_charge_without_and_with_the_hole_e": [-1.11, -0.71], "species'_gain_of_bader_electrons_with_the_hole": 0.76, "range_of_the_like_atoms'_initial-state_shifts_from_this_one_eV": [-0.03, 0.15], "correction_for_the_hole's_images_already_included_eV": -0.05}}, {"line": "C 1s", "atom": "C5", "which_is": "C in Mo(CO)6, bonded to O and Mo", "atoms_like_it_with_itself": 5, "bond_lengths_ang": {"O": [1.14], "Mo": [2.03]}, "height_over_the_clean_face's_outermost_heavy_atom_ang": 3.0, "binding_energy_eV": {"r²SCAN": 286.2, "RPBE": 286.02, "PBEsol": 286.22}, "shifts": [{"from": "free Mo(CO)6's C bonded to O and Mo", "eV": {"r²SCAN": -1.49, "RPBE": -1.57, "PBEsol": -1.45}, "initial-state_part_in_r²SCAN_eV": 0.84, "final-state_part_in_r²SCAN_eV": -2.33}], "in_r²SCAN": {"bader_charge_without_and_with_the_hole_e": [0.94, 0.33], "species'_gain_of_bader_electrons_with_the_hole": 0.84, "range_of_the_like_atoms'_initial-state_shifts_from_this_one_eV": [-0.18, 0.12], "correction_for_the_hole's_images_already_included_eV": -0.01}}, {"line": "Ir 4f7/2", "atom": "Ir6", "which_is": "surface Ir bonded to 9 Ir, and to C of the species", "atoms_like_it_with_itself": 1, "bond_lengths_ang": {"Ir": "2.68 to 2.89", "species C": [1.92]}, "height_over_the_clean_face's_outermost_heavy_atom_ang": -1.0, "binding_energy_eV": {"r²SCAN": 60.76, "RPBE": 60.75, "PBEsol": 60.74}, "shifts": [{"from": "the substrate's own line", "eV": {"r²SCAN": -0.05, "RPBE": -0.06, "PBEsol": -0.07}, "initial-state_part_in_r²SCAN_eV": -0.27, "final-state_part_in_r²SCAN_eV": 0.22}], "in_r²SCAN": {"bader_charge_without_and_with_the_hole_e": [-0.01, -0.16], "correction_for_the_hole's_images_already_included_eV": 0.0}}, {"line": "Ir 4f7/2", "atom": "Ir7", "which_is": "surface Ir bonded to 9 Ir, and to O of the species", "atoms_like_it_with_itself": 1, "bond_lengths_ang": {"Ir": "2.64 to 2.75", "species O": [2.3]}, "height_over_the_clean_face's_outermost_heavy_atom_ang": -1.3, "binding_energy_eV": {"r²SCAN": 60.74, "RPBE": 60.72, "PBEsol": 60.73}, "shifts": [{"from": "the substrate's own line", "eV": {"r²SCAN": -0.07, "RPBE": -0.09, "PBEsol": -0.08}, "initial-state_part_in_r²SCAN_eV": -0.08, "final-state_part_in_r²SCAN_eV": 0.01}], "in_r²SCAN": {"bader_charge_without_and_with_the_hole_e": [0.15, -0.02], "correction_for_the_hole's_images_already_included_eV": 0.0}}], "agreement_of_the_functionals": {"shifts_whose_sign_they_agree_on": 5, "shifts_whose_sign_they_disagree_on": 0, "other_shifts_within_0.1_eV_of_zero_in_one_or_more": 2, "their_mean_span": "0.10 eV, or 8% of the shifts' mean size"}, "clean_face's_top_atoms'_binding_energies_in_r²SCAN_eV": ["O bonded to 3 Ir, 0.0 Å deep: 530.22", "Ir bonded to O and 9 Ir, 1.2 Å deep: 60.71", "Ir bonded to 9 Ir, 1.3 Å deep: 60.08", "Ir bonded to 12 Ir, 3.4 Å deep: 60.88"], "structure": {"about": "In Å, with z along the outward normal. The atoms with lines are numbered, and the rest of the species and the slab's nearest atoms follow.", "cell_ang": [[10.844, 0.0, 0.0], [-5.422, 9.391, 0.0], [0.0, 0.0, 23.0]], "atoms": ["Mo1 0.00 0.00 0.00", "O2 1.24 2.77 -0.95", "C3 0.66 1.74 -1.22", "O4 -0.55 2.61 1.70", "C5 -0.33 1.70 1.05", "Ir6 0.22 0.93 -2.91", "Ir7 1.56 3.32 -3.15", "C 2.05 -0.01 0.20", "O 3.17 -0.01 0.39", "C 0.02 -0.69 1.88", "O 0.07 -1.05 2.96", "C -2.09 -0.04 -0.02", "O -3.21 -0.05 0.17", "C 0.05 -2.07 -0.39", "O 0.06 -3.21 -0.27", "Ir 2.90 4.06 -5.30", "Ir 2.91 5.59 -3.11", "Ir 4.21 3.31 -3.11", "Ir 0.18 4.05 -5.31", "Ir 0.18 5.60 -3.17", "Ir 1.52 -1.41 -3.10", "Ir -1.13 -1.40 -3.10", "Ir 2.90 0.94 -3.19", "Ir 1.54 1.69 -5.34", "Ir -1.18 3.32 -3.15", "Ir -2.51 0.96 -3.11", "Ir 0.19 -0.64 -5.31", "Ir -1.16 1.70 -5.34", "O 2.85 7.17 -1.86", "Ir 5.61 5.62 -3.17", "O 2.94 -2.19 -1.82", "O -2.47 2.50 -1.79"]}, "run_times": ["the ground state of a slab in VASP, in PBEsol and then RPBE and then r²SCAN (81 atoms): 2,822 s on 16 vCPUs (AMD EPYC).", "a core hole of a slab in VASP, in PBEsol and then RPBE and then r²SCAN, 7 runs (81 atoms): 1,761 to 4,156 s each on 16 vCPUs (AMD EPYC, Intel Xeon)."]}